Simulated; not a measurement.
{"formula": "CaPmCuSe3", "space_group": "P2_1/m", "property": "effective masses", "method": {"name": "r²SCAN+rVV10 without spin–orbit coupling or phonons, as the bare bands' conductivity masses, averaged over each edge's carriers at 300 K", "program": "Our DFT code and BoltzTraP2 26.3.1"}, "notes": ["A carrier's mass is the harmonic mean over directions.", "The distance to the next band is the least at one k-point, among the states within 0.1 eV of the edge.", "Real 4f levels, which are left out, can lie within the gap, and then take the place of a band edge.", "Values are capped at 50 mₑ. A heavier mass is only rough, and the interpolation's noise can make it far too light.", "Coordinates of k are in the reciprocal axes of the conventional cell.", "The remaining notes are on the crystal's structure and ground state.", "Pm is calculated as trivalent, with its 4f electrons held in the core, so their moment and levels are left out. Its PAW file is pslibrary's, regenerated with an added f projector that was set by agreement with VASP.", "r²SCAN+rVV10 puts Cu's and Ag's filled d levels too high, so such a compound's gap is typically 0.6 to 1.1 eV too narrow, and can close."], "caution": "Some of these results are doubtful; see the notes after them.", "values": {"electron_mass_mₑ": 0.48, "electron_masses_by_direction_mₑ": {"along b": 0.28, "along a": 0.38, "normal to the ab plane": "over 50"}, "electron_density_of_states_mass_mₑ": 1.3, "effective_density_of_conduction_states_at_300_K_per_cm3": 3.6e+19, "conduction_bottom_at": "zone-boundary point k = (0, 0, 0.5)", "distance_to_the_next_conduction_band_eV": 0.52, "hole_mass_mₑ": 1.1, "hole_masses_by_direction_mₑ": {"along b": 0.38, "at 9° from [101]": 16, "at 5° from [10−1]": 39}, "hole_density_of_states_mass_mₑ": 4.0, "effective_density_of_valence_states_at_300_K_per_cm3": 2e+20, "valence_top_at": "near k = (0, 0, 0.09)", "distance_to_the_next_valence_band_eV": 0.18}, "structure": {"cell": {"a": 8.371, "b": 4.017, "c": 8.947, "beta": 101.6}, "sites": [["Ca", "2e", 0.181, 0.25, 0.2382], ["Pm", "2e", 0.6729, 0.25, 0.1752], ["Cu", "2e", 0.0799, 0.25, 0.5799], ["Se", "2e", 0.0873, 0.25, 0.8588], ["Se", "2e", 0.5811, 0.25, 0.8345], ["Se", "2e", 0.7766, 0.25, 0.5002]], "relaxed_in": "r²SCAN+rVV10", "starting_structure": "a calculated one from the Alexandria database"}, "ground_state": {"method": "r²SCAN+rVV10", "program": "our DFT code", "energy_above_hull_meV_per_atom": 41, "magnetic_order_without_4f_moments": "none"}, "notes_on_the_results": {"notes": ["The conduction band comes within 0.02 eV of its bottom at a point near k = (0, 0, 0.09) too.", "Electrons, whose edge lies at the zone-boundary point k = (0, 0, 0.5): 0.28 mₑ along b, 0.38 along a and 100 normal to the ab plane, with a harmonic mean of 0.48. Their band comes within 0.02 eV of that edge at a point near k = (0, 0, 0.09), where the gap counts as direct. Their density-of-states mass, with all bands and valleys, is 1.27 mₑ. At the edge's own wavevector, the next band lies 0.56 eV higher. Among the states within 0.1 eV of the edge, that vertical distance falls to about 0.52 eV.", "The gap of these bands, 0.66 eV, is well under HSE06's, 1.27, so a light band's mass is probably too light."], "on_the_method": {"known_error": "These bands' gap is far from HSE06's, which our tests don't cover, and a light band's mass can then be off by a factor of two or more."}}, "run_times": {"this_property": ["Our DFT code, r²SCAN+rVV10 single point with band energies, 6 runs (12 atoms, 80 k-points): from 9 s (bands at 56 k-points) to 14 s (bands at 320 k-points) on 16 vCPUs (AMD EPYC), summing to 75 s.", "Our DFT code, r²SCAN+rVV10 single point with band energies (12 atoms, 80 k-points, bands at 1 k-point): 22 s on 4 vCPUs (AMD EPYC).", "BoltzTraP2, band interpolation and Boltzmann transport (12 atoms, 3 bands, 687 irreducible k-points): 19 s on 4 vCPUs (AMD EPYC).", "Together these used 23 vCPU-minutes."]}}